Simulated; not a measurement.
{"formula": "KAl2(PO4)2F·4H2O", "space_group": "Pba2", "property": "lattice thermal conductivity", "of": {"temperature_K": 600}, "method": {"name": "the phonons' Boltzmann equation with three-phonon, four-phonon and isotope scattering, and wave-like tunnelling between branches, on forces from r²SCAN+rVV10", "program": "The DFT code, phono3py 4.13 and FourPhonon 1.3, with our own scripts for the force constants", "known_error": "In our tests near 300 K, some in PBEsol, crystals that were too anharmonic for this method or had imaginary modes came out at 0.3 to 4 times the measured value."}, "notes": ["An element's sites are numbered in the order in which the structure lists them.", "Wavevectors q are in the reciprocal axes of the conventional cell.", "The remaining notes are on the crystal's structure and ground state.", "The gap in r²SCAN+rVV10 is typically 20 to 30% too narrow, by our tests."], "caution": "Some of these results are doubtful; see the notes after them.", "structure": {"cell": {"a": 9.249, "b": 9.712, "c": 5.474}, "sites": [["K", "2a", 0, 0, 0.0011], ["Al", "4c", 0.1431, 0.3906, 0.0464], ["H", "4c", 0.0178, 0.729, 0.3637], ["H", "4c", 0.1468, 0.227, 0.4006], ["H", "4c", 0.2156, 0.8845, 0.4404], ["H", "4c", 0.2252, 0.5392, 0.4109], ["P", "4c", 0.1452, 0.6764, 0.7939], ["O", "4c", 0.0204, 0.324, 0.8133], ["O", "4c", 0.0725, 0.248, 0.2761], ["O", "4c", 0.1846, 0.7091, 0.5266], ["O", "4c", 0.2105, 0.536, 0.8614], ["O", "4c", 0.2021, 0.7864, 0.9693], ["O", "4c", 0.2369, 0.9585, 0.3227], ["F", "2b", 0, 0.5, 0.1803]], "relaxed_in": "r²SCAN+rVV10", "starting_structure": "a measured one from the Crystallography Open Database"}, "values": {"conductivity_W_per_m_K": null}, "ground_state": {"method": "r²SCAN+rVV10", "program": "dft", "energy_above_hull_meV_per_atom": 0, "magnetic_order": "none"}, "notes_on_the_results": {"notes": ["The conductivity isn't settled, since the calculation gives its phonons a mean width of 15.8% of their frequencies, counting none as over 100%, which is too wide for the method, whose limit is 8%. That width may be the method's error, since the crystal has stiff bonds, with phonons up to 3442 cm⁻¹, and where such bonds swing, as in a molecular ion, this method can overstate four-phonon scattering. Without four-phonon scattering, whose calculated rates are unsure once they are so high, the mean width would be 6.8%. The fitted force constants give no imaginary phonon.", "Much of the heat would pass by tunnelling between modes, which this method overestimates in a crystal of weakly bound layers, chains or molecules. The solution itself came to 1.72 W/(m K), as a mean over directions. That and the figures below may be far off, and count as no values. In our tests, crystals that were too anharmonic mostly came out at 0.4 to 0.9 times their measured conductivities, but CuI at 4 times. The force constants were fitted to the forces in 70 randomly displaced supercells, with Born charges found by perturbation theory with r²SCAN.", "By direction, the solution came to 1.80 W/(m K) along a, 1.94 along b and 1.41 along c. The lowest isn't settled, since much of it is tunnelling between modes, which this method overestimates across weakly bound layers or chains.", "The heat capacity is 3.25 MJ/(m³ K). In displacements as large as classical thermal motion's, the cubic forces are 21% of the harmonic ones. The strongest bonds set that figure, which says little of a loosely held atom. Over all the modes, most of which carry little heat, the phonons' widths are on average 15.8% of their frequencies, and would be 6.8% without four-phonon scattering. Four-phonon collisions make 33% of the scattering of those that carry the heat.", "Half of the heat is carried by phonons below 59 cm⁻¹, and nine tenths below 250, in a spectrum that reaches 3442 and whose widest gap runs from 1662 to 3231. Half is carried by free paths of over 5.8 nm, in modes that hold 0.27% of the heat capacity. Half is carried by phonons that are faster than 3.3 km/s, and half by those that live longer than 1.7 ps. These medians follow whichever modes still carry the heat, so more scattering can raise them.", "By frequency, in steps of 50 cm⁻¹ from zero, the shares of the heat are 11, 69, 5, 3, 2, 2, 1, 1 and 2%, with 4% above 450. By branch, counted from the lowest at each wavevector, the first 6 carry 22, 33, 21, 2, 2 and 0%, and the other 150 together 20%.", "These are the 8 modes with the largest shares of the heat on this mesh of 63 wavevectors, each with its number of equivalent wavevectors, its frequency, speed and lifetime, and their joint share: branch 3 at q = (0, 0, 1/7), ×2, 57 cm⁻¹, 6.0 km/s, 4.0 ps, 11.2%; branch 2 at q = (0, 1/3, 0), ×2, 52 cm⁻¹, 4.0 km/s, 3.7 ps, 7.3%; branch 2 at q = (0, 1/3, 1/7), ×4, 60 cm⁻¹, 3.6 km/s, 2.5 ps, 6.3%; branch 2 at q = (1/3, 0, 0), ×2, 52 cm⁻¹, 3.4 km/s, 4.0 ps, 6.3%; branch 3 at q = (1/3, 0, 0), ×2, 75 cm⁻¹, 5.2 km/s, 1.7 ps, 6.2%; branch 1 at q = (1/3, 0, 1/7), ×4, 57 cm⁻¹, 3.3 km/s, 2.4 ps, 5.4%; branch 1 at q = (1/3, 0, 0), ×2, 44 cm⁻¹, 3.2 km/s, 3.2 ps, 4.4%; branch 2 at q = (0, 0, 1/7), ×2, 32 cm⁻¹, 3.5 km/s, 3.5 ps, 3.3%. The modes nearest Γ also stand for the longer waves that the mesh misses, so their shares, and those of the lowest frequencies, depend on the mesh. The four-phonon rates are sampled at random, so the lifetime and share of a mode that is scattered mostly that way can be far off.", "It would be 15% higher without four-phonon scattering, the same with one isotope of each element, and the same by relaxation times. Tunnelling between modes gives 74% of it, or 1.3 W/(m K), which is left out of the shares of the heat above. Our own correction for the longest sound waves, which phono3py's mesh samples poorly, gives 7% of the conductivity. In grains of 100 nm, whose walls scatter every phonon, it is 1.68 W/(m K), or 98% as much. That includes 1.3 W/(m K) of tunnelling, which was calculated again with the walls' scattering added to the modes' widths. Of the heat in those grains, tunnelling aside, half is carried below 59 cm⁻¹ and nine tenths below 269, and the lowest three branches carry 73%. Tunnelling isn't calculated again for the mean values without four-phonon scattering and with one isotope of each element, but is held at 1.3 W/(m K).", "By the fitted force constants, the lowest optical mode at Γ is 80 cm⁻¹, with 71% of its kinetic energy on O (27% on O5 and 13% on O3) and 18% on P; and the lowest mode of the waves that double the cell, at q = (1/2, 0, 0), is 60 cm⁻¹, with 45% of its kinetic energy on O (11% on O6), 26% on K, 12% on P and 10% on Al. A mode can be low because its atoms are heavy, so these shares needn't show which atom is held most loosely.", "At 600 K its phonons are strongly damped. Heat then also shifts their frequencies, which is left out, and can change the value by a third or more. The widths and the four-phonon share may be too high, and the conductivity too low, since the crystal has stiff bonds, with phonons up to 3442 cm⁻¹, and where such bonds swing, as in a molecular ion, this method can overstate four-phonon scattering. Hydrogen's zero-point motion is large, and its effect on the force constants is left out. In our test, r²SCAN gave LiH 1.5 times its measured conductivity, and NaH 3 times a pressed pellet's.", "A separate calculation of its harmonic spectrum, by frozen waves, found no imaginary mode at its own wavevectors."]}, "run_times": {"this_property": ["Drawing of randomly displaced supercells: 7 s on 4 vCPUs (AMD EPYC).", "r²SCAN+rVV10 single point, 74 runs: from 8 s (156 atoms, 4 k-points) to 76 s (260 atoms, 4 k-points) on 16 vCPUs, summing to 35 min.", "r²SCAN DFPT permittivity and Born charges with their ground state (52 atoms, 24 k-points, further k-points of its own for the field's response): 19 s on 16 vCPUs (AMD EPYC).", "phono3py and FourPhonon, phonon Boltzmann transport with three-phonon scattering and randomly sampled four-phonon processes, after a fit of force constants to given forces (52 atoms, 63 three-phonon q-points): 19 min on 16 vCPUs (AMD EPYC).", "Together these used 15 vCPU-hours."]}}